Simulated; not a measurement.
{"formula": "Mg2NiIrAs2", "space_group": "Ibam", "property": "orbital make-up of the electronic states", "method": {"name": "r²SCAN, with Löwdin's projections of the states", "program": "our DFT code", "known_error": "In our tests on 61 crystals, our DFT code and VASP agreed within 0.05 eV on a centre and 1 point on a share nine times in ten, but another choice of orbitals often changes a share by 10 to 60% of itself, and typically moves a centre by 0.1 eV, or by 0.3 for an early metal's d and 0.7 for a metal's p."}, "notes": ["Our DFT code projects the states on free atoms' orbitals, made orthogonal by Löwdin's method, and our own script averages over energy, so counts and shares are approximate.", "A shell's centre is the mean energy of the middle 80% of its filled states, over all its element's atoms, and its marks are the means around their 10% and 90% points. Its count includes its share of the bonds, so a formally empty shell has one too.", "Energies are from the Fermi level, and states are counted down to −12 eV, or −17 for As 4s and As 4p. A shell may have gaps between its marks, so its centre is a mean and needn't be a level. Weight in a distant band can pull a mark far out, and the centre too.", "Densities of states are of both spins, and are converged to about 5%, except beside narrow peaks and in dips. Those at the Fermi level are averaged over about 0.1 eV, so beside a steep edge they take in its tail.", "The rest of the states lies in shells that aren't named, such as most elements' outer s, or in no orbital, as between the atoms. Most metals' empty p shells aren't projected on, so their neighbours' counts and shares take in part of that weight.", "These states are calculated without spin–orbit coupling, which would split Ir 5d."], "caution": "The crystal's structure or ground state is in some doubt; see the notes after the results.", "structure": {"cell": {"a": 5.627, "b": 12.131, "c": 5.724}, "sites": [["Mg", "8j", 0.2414, 0.3434, 0], ["Ni", "4a", 0, 0, 0.25], ["Ir", "4b", 0.5, 0, 0.25], ["As", "8j", 0.2277, 0.1226, 0]], "relaxed_in": "r²SCAN", "starting_structure": "a calculated one from the Alexandria database"}, "values": {"filled_shells": {"Ni 3d": {"electrons_per_atom": 8.9, "centre_eV": -2.19, "lower_mark_eV": -4.1, "upper_mark_eV": -0.8}, "Ir 5d": {"electrons_per_atom": 8.2, "centre_eV": -3.33, "lower_mark_eV": -5.8, "upper_mark_eV": -1.0}, "As 4s": {"electrons_per_atom": 1.7, "centre_eV": -12.2, "lower_mark_eV": -13.2, "upper_mark_eV": -7.2}, "As 4p": {"electrons_per_atom": 4.2, "centre_eV": -4.5, "lower_mark_eV": -6.8, "upper_mark_eV": -1.1}}, "states_at_the_fermi_level_per_eV_per_atom": 0.36, "mean_states_per_eV_per_atom_in_ranges_from_the_fermi_level": {"−1.5 to 0 eV": 0.56, "−0.3 to 0 eV": 0.4, "0 to 0.3 eV": 0.4, "0 to 1.5 eV": 0.33}, "shares_at_the_fermi_level_percent": {"As 4p": 36, "Ni 3d": 26, "Ir 5d": 21, "As 4s": 3, "the rest": 14}, "states_at_the_fermi_level_per_eV_per_atom_of_its_element": {"Ni 3d": 0.57, "Ir 5d": 0.47, "As 4s": 0.028, "As 4p": 0.39}}, "ground_state": {"method": "r²SCAN", "program": "our DFT code", "energy_above_hull_meV_per_atom": 91, "magnetic_order": "antiferromagnetic"}, "notes_on_the_results": {"notes": ["Within 1.5 eV of the Fermi level the density of states, per eV and atom and averaged over about 0.1 eV, is highest (0.68) at −1.15 eV. Within 1.5 eV of the Fermi level it is lowest (0.029) at +1.40 eV.", "The remaining notes are on the crystal's structure and ground state.", "DFT often gives a metal weak moments that the real one lacks, so this one's may not be real."]}, "run_times": {"this_property": ["Our DFT code, r²SCAN single point with density of states (24 atoms, 126 k-points, 864-point k-mesh for the density of states, spin-polarised): 2.9 min on 16 vCPUs (AMD EPYC)."]}}